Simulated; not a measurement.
{"formula": "LiReCl6", "space_group": "C2/m", "property": "effective masses", "method": {"name": "r²SCAN+rVV10 without spin–orbit coupling or phonons, as the bare bands' conductivity masses, averaged over each edge's carriers at 300 K", "program": "The DFT code and BoltzTraP2 26.3.1", "known_error": "Our tests don't cover masses that fail their checks, or that are from a gap under 0.1 eV."}, "notes": ["Carrier masses, by BoltzTraP2 on the DFT code's bands in r²SCAN+rVV10 without spin–orbit coupling, whose gap is 0.08 eV. They are averaged over the carriers in all of a band edge's valleys at 300 K, with one relaxation time. The figures in these notes are only a guide, and aren't given as values.", "Values are capped at 50 mₑ. A heavier mass is only rough, and the interpolation's noise can make it far too light.", "The remaining notes are on the crystal's structure and ground state.", "The ground state's two gaps alone don't show whether spin–orbit coupling has inverted the bands.", "Without a U, the gap in r²SCAN+rVV10 of a compound with moments on an open d shell can be several times too narrow.", "The magnetic orders were compared without spin–orbit coupling, which is strong on Re, and can change which is lowest.", "r²SCAN+rVV10 can choose the wrong magnetic order, or give one to a crystal that really has none."], "caution": "Some of these results are doubtful; see the notes after them.", "values": {"electron_mass_mₑ": null, "hole_mass_mₑ": null}, "structure": {"cell": {"a": 6.04, "b": 10.469, "c": 6.025, "beta": 90.42}, "sites": [["Li", "2a", 0, 0, 0], ["Re", "2c", 0, 0, 0.5], ["Cl", "4i", 0.3071, 0, 0.2637], ["Cl", "8j", 0.1611, 0.1547, 0.7208]], "relaxed_in": "r²SCAN+rVV10", "starting_structure": "a calculated one from the Alexandria database"}, "ground_state": {"method": "r²SCAN+rVV10", "program": "dft", "energy_above_hull_meV_per_atom": 27, "magnetic_order": "antiferromagnetic"}, "notes_on_the_results": {"notes": ["Electrons: 3.54 mₑ along b, 5.13 at 5° from a and 11.3 at 5° from the normal to the ab plane, with a harmonic mean of 5.30. Their density-of-states mass, with all bands and valleys, is 3.96 mₑ. At the edge's own wavevector, the next band of its spin lies 0.71 eV higher. Among the states within 0.1 eV of the edge, that vertical distance falls to about 0.67 eV.", "Holes: 2.05 mₑ along a, 19.1 along b and 60 along c, with a harmonic mean of 5.39. Their density-of-states mass, with all bands and valleys, is 6.06 mₑ. At the edge's own wavevector, the next band of its spin lies 0.39 eV lower. Among the states within 0.1 eV of the edge, that vertical distance falls to about 0.15 eV.", "The magnetic cell is twice as large as the crystal's primitive cell. That folds the bands, so the next band can be the same one, brought from another wavevector.", "With a gap under 0.1 eV the masses are unsure, since a slight error in the levels could close it, or change a light mass greatly."]}, "run_times": {"this_property": ["r²SCAN+rVV10 single point with band energies, 6 runs (16 atoms, 256 k-points, spin-polarised): from 24 s (bands at 67 k-points) to 62 s (bands at 232 k-points) on 16 vCPUs, summing to 4.3 min.", "BoltzTraP2, band interpolation and Boltzmann transport (16 atoms, 6 bands, 315 irreducible k-points): 3 s on 4 vCPUs (Intel Xeon).", "Together these used 70 vCPU-minutes."]}}